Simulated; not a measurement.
{"material": "amorphous SiO₂/largely crystalline HfO₂ with an oxide layer of 50% Hg and 50% La", "family": "dipole layers between amorphous silica and largely crystalline hafnia", "design": {"dopant": "La", "codopant": "Hg", "share": 50}, "added_cations_1e14_per_cm2": {"Hg": 3.63, "La": 3.63}, "method": "Learned potentials made this structure. NEP89 quenched the two films, and PET-MAD relaxed them, and then, with every mass set to 25 u, melted the middle of the stack at 5000 K, held it at 3200 K for 4.5 ps, cooled it to 1400 K in 9 ps and then to 100 K, and relaxed it. r²SCAN at 500 eV (PAW, Γ point, dipole correction) then relaxed it for up to 12 steps, towards 0.12 eV/Å. Atoms tagged 0 stayed where the potentials put them, and those tagged 2 moved as one body. The undoped stacks' and crystalline oxides' values were calculated beforehand in the DFT code, with the same PAW files. A threshold shift is the vacuum step of a blank, which is the same stack with a layer of HfO₂, less this stack's.", "check_against_measurements": "This method missed its check: for six elements, differences between mean shifts were 0.32 V off, where 0.25 was allowed and predicting no change gives 0.44. That supports a large change's direction, and not its size. The other quantities are unchecked. No measured shift was compared for Hg.", "limits": "There is no silicon channel, gate metal or fixed charge, and the layer was put at the interface by hand. The potentials have no explicit long-range electrostatics. PET-MAD's energies favour large dipoles more than r²SCAN's do, so it probably exaggerates differences between layers. The slab's free faces can set its gap. The melt's height is fixed by an assumed volume for each oxide, which the added thickness mostly repeats.", "note": "This is one small glass. Its step scatters from glass to glass by 0.6 to 1.2 V, depending on the layer, so only the mean of many is a prediction. A state's shares are as the DFT code divides it among the atoms, and another division would give other shares.", "zero_of_the_shifts": "The blank only adds HfO₂ to HfO₂, which should shift nothing, yet its vacuum step lies 0.26 ± 0.05 V from that of the stack with no layer, for an unknown cause. So the zero of these shifts is unsure by about that much, and those from the blank were mostly more negative than the measured ones.", "r2SCAN": {"vacuum_step_hafnia_less_silica_eV": -0.231, "slab_gap_eV": 2.451, "highest_filled_state_shares": {"O": 0.95, "Si": 0.0, "Hf": 0.05, "La": 0.0, "Hg": 0.0}, "lowest_empty_state_shares": {"O": 0.53, "Si": 0.03, "Hf": 0.01, "La": 0.02, "Hg": 0.42}, "threshold_shift_V": -1.409, "largest_force_left_eV_per_angstrom": 0.085, "dopants": {"Hg": {"effective_coordination_number": 2.02, "oxygen_bond_angstrom": 1.994, "share_of_its_oxygens_on_Si": 0.57, "share_of_its_oxygens_on_Hf": 0.29}, "La": {"effective_coordination_number": 5.11, "oxygen_bond_angstrom": 2.41, "share_of_its_oxygens_on_Si": 0.38, "share_of_its_oxygens_on_Hf": 0.62}}, "Si_O_Si_bridges": 43, "oxygens_on_one_Si": 10, "O_O_bonds": 0}, "HSE06_on_that_structure": {"vacuum_step_hafnia_less_silica_eV": -0.283, "slab_gap_eV": 3.62}, "structure_from_the_learned_potentials": {"cell_angstrom": [10.5, 10.5, 29.0], "elements": "O O Si O Si O Si O O O O Si O Si O O Si O O O O O O Si O O O O Si O O O Si Si Si O O Si O O Si O Si O O Si Si O O Si O Si Si O Si Si O O O O O O O O O O O Si O O Si Si O O Hf Hf O O O Hf Hf O O O O Hf Hf O Hf O Hf Hf O O O O O O O Hf Hf O O O O O O O O O Hf Hf O O O Hf Hf O O Hf O Hf O O O O Hf O Hf Hf O Hf Hf O O O O O Hf O Hf O O O O O O La O O Hg O O O La La Hg La O O Hg Hg", "tags": "000011001110110101010000001100001000010110110011101011110100011001001010111221221112122122212111212211112111122112121222212221112221122212121221111111111111111111", "positions_angstrom": [[2.664, 7.051, 7.362], [5.564, 3.476, 7.834], [6.219, 0.589, 6.864], [2.446, 10.055, 8.774], [5.352, 3.996, 11.539], [7.914, 9.825, 9.927], [6.163, 3.412, 6.333], [1.375, 8.033, 5.329], [9.242, 9.934, 12.263], [5.336, 8.096, 11.847], [6.757, 6.703, 9.951], [8.824, 4.387, 7.151], [5.057, 5.606, 11.715], [8.134, 4.412, 12.316], [7.292, 1.156, 7.976], [1.032, 5.36, 10.496], [5.41, 6.345, 5.84], [4.139, 7.081, 9.718], [6.736, 7.254, 5.53], [0.118, 10.142, 9.975], [0.376, 8.959, 7.581], [8.032, 5.595, 7.831], [9.531, 3.603, 8.392], [0.558, 3.048, 8.414], [3.46, 4.846, 8.412], [6.916, 9.828, 6.129], [4.864, 3.524, 13.017], [5.972, 1.154, 10.28], [0.179, 8.973, 5.983], [4.008, 6.889, 5.146], [3.392, 2.081, 8.434], [5.607, 4.732, 5.516], [0.596, 3.949, 11.173], [7.649, 8.38, 6.321], [3.836, 6.4, 8.289], [9.908, 4.815, 6.011], [5.872, 1.86, 5.867], [9.241, 10.43, 10.76], [5.21, 6.528, 7.438], [1.308, 7.856, 9.769], [1.239, 2.977, 14.091], [7.77, 8.082, 7.932], [5.375, 6.893, 10.765], [9.362, 6.867, 9.82], [9.162, 8.438, 5.684], [3.307, 0.58, 7.811], [8.004, 6.82, 8.909], [7.85, 5.945, 12.698], [9.558, 4.055, 11.648], [0.934, 4.253, 5.905], [1.464, 3.667, 12.553], [4.21, 3.451, 8.697], [7.419, 0.889, 9.567], [8.47, 2.773, 16.198], [1.053, 9.262, 9.007], [8.866, 3.891, 15.132], [0.987, 2.714, 5.284], [4.52, 3.458, 10.294], [1.383, 4.032, 7.435], [1.86, 5.415, 5.272], [4.829, 0.07, 7.56], [0.956, 2.899, 9.985], [8.73, 1.486, 10.372], [2.594, 0.757, 6.356], [7.766, 3.491, 6.352], [10.418, 3.771, 14.63], [0.278, 0.039, 5.476], [2.464, 6.873, 5.742], [8.736, 5.458, 15.568], [0.528, 1.597, 7.665], [0.334, 6.84, 10.57], [1.073, 1.298, 6.135], [0.949, 2.31, 17.408], [9.769, 7.005, 20.171], [4.114, 1.739, 19.572], [2.409, 8.739, 23.434], [0.939, 8.742, 22.04], [9.309, 0.819, 18.416], [8.91, 8.75, 21.833], [2.411, 1.738, 23.433], [9.401, 8.806, 19.358], [2.306, 0.824, 19.536], [3.608, 9.056, 18.644], [1.264, 10.491, 23.854], [10.039, 3.359, 20.177], [2.41, 5.236, 23.431], [10.327, 3.489, 22.318], [5.646, 7.924, 17.464], [7.664, 5.241, 23.418], [3.708, 6.988, 23.804], [5.073, 6.99, 22.328], [7.722, 1.477, 17.491], [3.707, 10.489, 23.809], [6.952, 3.813, 11.361], [6.312, 2.22, 18.609], [4.979, 6.947, 20.221], [8.91, 1.74, 21.836], [3.916, 2.638, 17.73], [0.942, 5.238, 22.035], [5.071, 10.49, 22.33], [9.104, 5.101, 19.661], [10.122, 5.023, 18.008], [5.092, 0.063, 20.185], [0.751, 8.678, 18.352], [3.656, 8.744, 21.848], [1.687, 5.701, 16.511], [0.118, 10.268, 20.249], [4.693, 3.631, 20.169], [0.342, 7.282, 14.887], [6.185, 8.741, 22.034], [5.074, 3.489, 22.327], [2.285, 3.725, 17.238], [2.041, 3.847, 19.297], [6.188, 1.738, 22.041], [2.186, 7.053, 19.858], [10.329, 6.99, 22.316], [1.994, 9.094, 19.821], [8.96, 6.993, 23.786], [6.517, 10.488, 23.852], [7.662, 8.741, 23.419], [8.913, 5.242, 21.833], [3.157, 5.376, 19.91], [1.263, 3.49, 23.854], [8.959, 10.493, 23.796], [3.66, 1.737, 21.847], [8.919, 9.389, 15.4], [0.446, 1.763, 19.234], [5.942, 4.387, 16.279], [7.665, 1.739, 23.424], [10.325, 10.493, 22.321], [3.708, 3.485, 23.803], [5.479, 8.67, 19.392], [5.685, 4.124, 18.193], [6.188, 5.241, 22.033], [6.518, 3.493, 23.849], [1.266, 6.987, 23.849], [3.852, 6.803, 14.774], [8.958, 3.491, 23.789], [10.197, 6.414, 16.645], [3.659, 5.236, 21.847], [7.384, 8.714, 16.726], [0.941, 1.741, 22.039], [6.519, 6.992, 23.847], [7.439, 9.172, 18.944], [8.955, 7.701, 17.565], [3.947, 5.339, 18.043], [7.295, 4.955, 18.984], [3.314, 7.387, 17.021], [1.127, 1.396, 13.978], [6.806, 7.827, 14.905], [5.507, 9.912, 11.084], [0.317, 7.138, 12.147], [3.773, 10.314, 13.915], [6.759, 0.077, 16.577], [5.916, 5.578, 14.493], [9.002, 7.931, 13.452], [4.33, 1.666, 13.545], [1.914, 6.044, 13.918], [2.439, 3.565, 14.997], [7.949, 3.66, 13.785], [5.289, 9.109, 14.38], [10.259, 0.236, 14.855]]}, "structure_after_r2SCAN": {"cell_angstrom": [10.5, 10.5, 29.0], "elements": "O O Si O Si O Si O O O O Si O Si O O Si O O O O O O Si O O O O Si O O O Si Si Si O O Si O O Si O Si O O Si Si O O Si O Si Si O Si Si O O O O O O O O O O O Si O O Si Si O O Hf Hf O O O Hf Hf O O O O Hf Hf O Hf O Hf Hf O O O O O O O Hf Hf O O O O O O O O O Hf Hf O O O Hf Hf O O Hf O Hf O O O O Hf O Hf Hf O Hf Hf O O O O O Hf O Hf O O O O O O La O O Hg O O O La La Hg La O O Hg Hg", "tags": "000011001110110101010000001100001000010110110011101011110100011001001010111221221112122122212111212211112111122112121222212221112221122212121221111111111111111111", "positions_angstrom": [[2.664, 7.051, 7.362], [5.564, 3.476, 7.834], [6.219, 0.589, 6.864], [2.446, 10.055, 8.774], [5.352, 4.018, 11.511], [7.898, 9.865, 9.945], [6.163, 3.412, 6.333], [1.375, 8.033, 5.329], [9.267, 10.021, 12.242], [5.35, 8.123, 11.809], [6.735, 6.701, 9.914], [8.824, 4.387, 7.151], [5.033, 5.626, 11.672], [8.121, 4.478, 12.225], [7.292, 1.156, 7.976], [1.01, 5.389, 10.354], [5.41, 6.345, 5.84], [4.125, 7.112, 9.702], [6.736, 7.254, 5.53], [0.103, 10.197, 9.932], [0.376, 8.959, 7.581], [8.032, 5.595, 7.831], [9.531, 3.603, 8.392], [0.558, 3.048, 8.414], [3.46, 4.846, 8.412], [6.916, 9.828, 6.129], [4.91, 3.559, 13.0], [5.961, 1.2, 10.264], [0.179, 8.973, 5.983], [4.008, 6.889, 5.146], [3.392, 2.081, 8.434], [5.607, 4.732, 5.516], [0.59, 4.015, 11.107], [7.649, 8.38, 6.321], [3.836, 6.4, 8.289], [9.908, 4.815, 6.011], [5.872, 1.86, 5.867], [9.244, 10.492, 10.739], [5.21, 6.528, 7.438], [1.3, 7.897, 9.771], [1.226, 3.137, 14.016], [7.77, 8.082, 7.932], [5.369, 6.913, 10.74], [9.35, 6.905, 9.784], [9.162, 8.438, 5.684], [3.307, 0.58, 7.811], [7.992, 6.819, 8.9], [7.809, 6.012, 12.574], [9.544, 4.121, 11.545], [0.934, 4.253, 5.905], [1.472, 3.796, 12.474], [4.21, 3.451, 8.697], [7.409, 0.922, 9.571], [8.537, 2.933, 16.099], [1.043, 9.29, 9.005], [8.87, 4.053, 15.024], [0.987, 2.714, 5.284], [4.496, 3.455, 10.292], [1.383, 4.032, 7.435], [1.86, 5.415, 5.272], [4.829, 0.07, 7.56], [0.97, 2.907, 9.974], [8.726, 1.536, 10.34], [2.594, 0.757, 6.356], [7.766, 3.491, 6.352], [10.431, 3.995, 14.527], [0.278, 0.039, 5.476], [2.464, 6.873, 5.742], [8.693, 5.628, 15.42], [0.528, 1.597, 7.665], [0.318, 6.855, 10.522], [1.073, 1.298, 6.135], [0.899, 2.526, 17.292], [9.738, 7.264, 20.008], [4.065, 1.987, 19.444], [2.345, 9.004, 23.282], [0.874, 9.007, 21.888], [9.241, 1.024, 18.294], [8.845, 9.015, 21.681], [2.347, 2.002, 23.281], [9.36, 9.064, 19.195], [2.254, 1.073, 19.396], [3.557, 9.344, 18.506], [1.199, 10.755, 23.702], [9.977, 3.608, 20.029], [2.346, 5.5, 23.279], [10.262, 3.753, 22.166], [5.56, 8.19, 17.319], [7.599, 5.506, 23.266], [3.644, 7.253, 23.652], [5.009, 7.255, 22.176], [7.663, 1.708, 17.38], [3.643, 10.753, 23.657], [6.944, 3.852, 11.275], [6.242, 2.437, 18.496], [4.938, 7.206, 20.063], [8.846, 2.005, 21.684], [3.853, 2.866, 17.604], [0.878, 5.503, 21.883], [5.007, 10.754, 22.178], [9.056, 5.35, 19.526], [10.067, 5.211, 17.87], [5.044, 0.316, 20.042], [0.719, 8.936, 18.192], [3.591, 9.008, 21.696], [1.624, 5.904, 16.381], [0.078, 10.509, 20.104], [4.645, 3.898, 20.019], [0.292, 7.488, 14.795], [6.121, 9.006, 21.882], [5.01, 3.754, 22.176], [2.224, 3.947, 17.137], [1.986, 4.104, 19.177], [6.123, 2.003, 21.889], [2.183, 7.311, 19.626], [10.264, 7.255, 22.164], [1.942, 9.36, 19.685], [8.896, 7.258, 23.634], [6.453, 10.752, 23.7], [7.598, 9.006, 23.268], [8.849, 5.506, 21.681], [3.126, 5.622, 19.758], [1.199, 3.755, 23.702], [8.894, 10.757, 23.644], [3.595, 2.001, 21.695], [8.823, 9.562, 15.234], [0.386, 1.994, 19.112], [5.997, 4.434, 16.155], [7.601, 2.003, 23.272], [10.261, 10.757, 22.169], [3.643, 3.75, 23.652], [5.424, 8.935, 19.252], [5.642, 4.339, 18.068], [6.123, 5.506, 21.882], [6.454, 3.758, 23.697], [1.201, 7.252, 23.697], [3.84, 6.943, 14.704], [8.894, 3.756, 23.637], [10.132, 6.605, 16.532], [3.595, 5.5, 21.695], [7.326, 8.937, 16.602], [0.877, 2.006, 21.887], [6.455, 7.256, 23.695], [7.387, 9.397, 18.789], [8.906, 7.92, 17.42], [3.917, 5.566, 17.877], [7.26, 5.186, 18.83], [3.216, 7.652, 16.947], [1.064, 1.566, 13.904], [6.787, 7.928, 14.819], [5.456, 9.956, 11.06], [0.277, 7.112, 12.097], [3.724, 10.369, 13.83], [6.727, 0.31, 16.442], [5.893, 5.688, 14.422], [8.958, 8.0, 13.389], [4.313, 1.721, 13.531], [1.88, 6.177, 13.884], [2.434, 3.729, 14.902], [7.968, 3.729, 13.687], [5.231, 9.165, 14.309], [10.172, 0.409, 14.74]]}, "run_times": ["melt and quench of 2 cells with the learned potential PET-MAD, 64 runs (162 atoms): 2,483 to 5,645 s each on 4 vCPUs (AMD EPYC, Intel Xeon).", "r²SCAN relaxation, 117 runs (162 atoms): 129 to 1,489 s each on 16 vCPUs (AMD EPYC, Intel Xeon).", "HSE06 single point, 3 runs (162 atoms): 426 to 849 s each on 16 vCPUs (AMD EPYC, Intel Xeon)."]}